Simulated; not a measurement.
{"formula": "KSb(PO4)2", "space_group": "R-3", "property": "vacancy", "of": {"defect": "P vacancy", "charge": 0}, "method": {"name": "r²SCAN supercell, relaxed in a fixed cell", "program": "dft", "known_error": "In 25 pure metals the vacancy's energy was 0.3 eV from the measured one on average and up to 1.1 eV off, and five vacancies other than O's in compounds with a gap were 0.2 to 1.1 eV too low; no alloy or metallic compound was checked, and of magnetic compounds only two oxides, whose O vacancies were 0.3 and 0.9 eV too high."}, "notes": ["It is in a supercell of 84 atoms that repeats every 11.2 Å.", "In the compound the chemical potential of P is at most its element's, and wherever it is lower, the vacancy costs less by as much.", "Only the neutral defect was calculated, though in a crystal with a gap a charged one may cost less.", "The values leave out spin–orbit coupling.", "The remaining notes are on the crystal's structure and ground state.", "The gap in r²SCAN is typically 20 to 30% too narrow, by our tests."], "structure": {"cell": {"a": 4.784, "c": 25.423}, "sites": [["K", "3a", 0, 0, 0], ["Sb", "3b", 0, 0, 0.5], ["P", "6c", 0, 0, 0.2355], ["O", "6c", 0, 0, 0.2936], ["O", "18f", 0.017, 0.3787, 0.8792]], "relaxed_in": "r²SCAN", "starting_structure": "a calculated one from the Materials Project"}, "values": {"formation_energy_with_its_atom_put_in_its_element_eV": 11.69, "the_same_with_no_atom_moved_eV": 15.76, "element_as": "black P (space group Cmce; measured enthalpies usually start from red P or else from white P, which lies higher)", "change_of_net_moment_muB": 1.0}, "ground_state": {"method": "r²SCAN", "program": "dft", "energy_above_hull_meV_per_atom": 0, "magnetic_order": "none"}, "notes_on_the_results": {"notes": ["Relaxing moves the nearest atoms: 4 O by between 0.37 Å inwards and 0.35 Å outwards. That counts only the distance from the site, and the whole move is up to 1.79 Å. The distances that shorten by 0.4 Å or more, to under 3.6 Å, are 1 O–O from 2.52 to 1.30 Å, 1 O–O from 2.51 to 1.44 Å, 1 O–Sb from 4.25 to 2.85 Å, 1 O–Sb from 3.43 to 2.89 Å, 1 O–Sb from 4.20 to 3.11 Å, 1 O–P from 5.01 to 3.37 Å and 6 more, which may include new bonds.", "The crystal's gap in r²SCAN is 4.08 eV, and the vacancy leaves 4.0 electrons in it, about 0.5 eV above the valence band, and 1.0 electrons in it, about 1.1 eV above the valence band, and 1.0 empty states in it, about 2.9 eV above the valence band. Further empty levels lie down to about 0.3 eV under the conduction band, and further filled levels lie up to about 0.2 eV above the valence band.", "A learned potential (PET-OMat) gave DFT its first guess. It also pushed the atoms around this vacancy to look for other minima, and the lowest that it reached in that way led DFT to the form that counts. Such a search can miss a still lower one. Five further starting structures for DFT had a new bond or two between the vacancy's anions, or one anion moved into the empty site. Those gave no clearly lower form. Also relaxed: the same site from a starting structure with bonded anions, 0.47 eV higher (its largest move is O's 1.55 Å, its shortest new contact is O–O at 1.38 Å and its highest filled level lies about 0.7 eV above the valence band); the same site from its first guess, 1.03 eV higher (its largest move is O's 2.25 Å, its shortest new contact is O–O at 1.60 Å and its highest filled level lies about 0.9 eV above the valence band); the same site from the undistorted crystal, 1.08 eV higher (its largest move is O's 1.71 Å, its shortest new contact is O–O at 1.61 Å and its highest filled level lies about 0.5 eV above the valence band); the same site from a starting structure with an anion in the empty site, 1.12 eV higher."]}, "run_times": {"this_property": ["The learned potential PET-OMat, relaxations of a supercell with a vacancy (83 atoms, 1 defect position): 3.0 min on 16 vCPUs (AMD EPYC).", "r²SCAN relaxation in a fixed cell, 17 runs (9 k-points): from 27 s (83 atoms, 7 steps) to 2.8 min (83 atoms, spin-polarised, 15 steps) on 16 vCPUs (AMD EPYC), summing to 22 min.", "r²SCAN single point, 18 runs (83 atoms, spin-polarised): from 23 s (9 k-points) to 2.1 min (3×3×3 k-mesh) on 16 vCPUs (AMD EPYC), summing to 13 min.", "r²SCAN single point, 2 runs (12 atoms): 5 s (63 k-points) and 7 s (189 k-points) on 4 vCPUs (AMD EPYC).", "Together these used 10 vCPU-hours.", "Its runs, timed or not, include those on the perfect crystal, but not any shared ones behind its element's energy."]}}